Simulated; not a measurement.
{"formula": "ScZrIrZn", "space_group": "F-43m", "property": "relaxed structure and formation energy", "method": {"name": "r²SCAN", "program": "dft", "known_error": "On alloys and other crystals with few anions or none in our tests, it missed measured formation enthalpies by 0.05 eV per atom and volumes by 1.5% on average. Its competing phases and elements may have used any of our builds. Put on one zero, their energies agreed within 0.13 meV per atom in nine of ten, but about one magnetic run in fifty ended in another state."}, "notes": ["A learned potential took the relaxation's first steps, and DFT finished it. No distortion of lower symmetry was looked for, except any that an order of spins or orbitals brings, so the crystal may be unstable against one.", "The values with spin–orbit coupling rest on a further run, with no atom moved. All the others leave it out.", "The hull is built from a list of measured and predicted phases of these elements, in the same method. Most of those were relaxed by a learned potential and then loosely by DFT, which in a few left the potential's cell as it was.", "In our tests the cohesive energies of 22 transition metals missed by 0.4 eV per atom on average, and a compound carries its elements' errors in proportion.", "The states at the Fermi level are averaged over about 0.1 eV.", "Our list of phases has no other structure of this formula, so none was compared."], "values": {"formation_energy_eV_per_atom": -0.705, "energy_above_hull_meV_per_atom": 36, "cohesive_energy_eV_per_atom": 5.28, "band_gap_eV": 0.0, "states_at_fermi_level_per_eV_per_atom": 0.4, "unenhanced_sommerfeld_coefficient_mJ_per_K2_per_mol_of_atoms": 0.93, "density_g_per_cm3": 9.2, "volume_Å3_per_atom": 17.76, "magnetic_order": "none", "formation_energy_with_spin_orbit_eV_per_atom": -0.705, "band_gap_with_spin_orbit_eV": 0.0, "states_at_fermi_level_with_spin_orbit_per_eV_per_atom": 0.43, "dimensions_of_bonding": 3, "is_polar": false, "nearest_neighbours_Å": {"Sc–Ir": 2.85, "Sc–Zn": 2.85, "Zr–Ir": 2.85}, "neighbours": {"Sc": "4 Ir at 2.85 Å, 4 Zn at 2.85 Å and 6 Zr at 3.29 Å", "Zr": "4 Ir at 2.85 Å, 4 Zn at 2.85 Å and 6 Sc at 3.29 Å", "Ir": "4 Zr at 2.85 Å, 4 Sc at 2.85 Å and 6 Zn at 3.29 Å", "Zn": "4 Sc at 2.85 Å, 4 Zr at 2.85 Å and 6 Ir at 3.29 Å"}, "lowest_mixture_of_other_formulas": [{"formula": "Sc4Ir3Zn", "space_group": "R-3m", "share_of_atoms": 0.333, "formation_energy_eV_per_atom": -0.968, "structure_is_by_analogy": true}, {"formula": "ZrZn2", "space_group": "Fd-3m", "share_of_atoms": 0.25, "formation_energy_eV_per_atom": -0.374, "structure_is_from": "the Materials Project"}, {"formula": "ScZrIr", "space_group": "Pnma", "share_of_atoms": 0.25, "formation_energy_eV_per_atom": -0.838, "structure_is_by_analogy": true}, {"formula": "Zr2IrZn", "space_group": "P2_1/m", "share_of_atoms": 0.167, "formation_energy_eV_per_atom": -0.693, "structure_is_from": "Alexandria"}], "energy_above_that_mixture_meV_per_atom": 36}, "structure": {"cell": {"a": 6.575}, "sites": [["Sc", "4a", 0, 0, 0], ["Zr", "4b", 0.5, 0.5, 0.5], ["Ir", "4c", 0.25, 0.25, 0.25], ["Zn", "4d", 0.75, 0.75, 0.75]], "relaxed_in": "r²SCAN", "before_relaxation": {"source": "a calculated one from the Alexandria database", "space_group": "F-43m", "cell": {"a": 6.61}, "sites": [["Sc", "4a", 0, 0, 0], ["Zr", "4b", 0.5, 0.5, 0.5], ["Ir", "4c", 0.25, 0.25, 0.25], ["Zn", "4d", 0.75, 0.75, 0.75]]}}, "notes_on_the_results": {"notes": ["The formation energy is relative to hcp Sc (ferromagnetic in r²SCAN, unlike the real metal; the moments lower that metal by about 40 meV per Sc atom), ω-Zr (lower in r²SCAN than its usual form), fcc Ir and hcp Zn.", "No lower state came from starting with parallel or opposed spins."]}, "run_times": {"relaxation_and_ground_state": ["The learned potential PET-MAD, first guess at the structure, which DFT may not use (4 atoms): 11 s on 4 vCPUs (AMD EPYC).", "r²SCAN single point, 8 runs: from 5 s (4 atoms, 432 k-points, light settings) to 19 s (8 atoms, 256 k-points, spin-polarised, light settings) on 4 vCPUs (AMD EPYC), summing to 79 s.", "r²SCAN relaxation, 2 runs (4 atoms, 4 steps): 9 s (8×8×8 k-mesh) and 17 s (14×14×14 k-mesh) on 4 vCPUs (AMD EPYC).", "r²SCAN single point with band energies (4 atoms, 9×9×9 k-mesh, bands at 108 k-points): 9 s on 4 vCPUs (AMD EPYC).", "r²SCAN single point with density of states (4 atoms, 2,000 k-points): 10 s on 4 vCPUs (AMD EPYC).", "r²SCAN+SOC single point with density of states (4 atoms, 2,000 k-points): 12 s on 16 vCPUs (AMD EPYC).", "Together these used 12 vCPU-minutes."]}}